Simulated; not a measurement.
{"formula": "CdZnSn2As4", "space_group": "I-4", "property": "band gap under pressure", "method": {"name": "r²SCAN+rVV10, from cells of slightly less and more volume with the shape and atoms relaxed, at 0 K", "program": "dft", "known_error": "In our tests of r²SCAN on nine mostly stiff crystals without moments, the gap's dE/d ln V was on average 1.0 eV from the measured one and its dE/dP 7 meV per GPa, though a soft crystal's error per GPa can be many times that."}, "notes": ["The remaining notes are on the crystal's structure and ground state.", "The ground state's two gaps alone don't show whether spin–orbit coupling has inverted the bands."], "caution": "Some of these results are doubtful; see the notes after them.", "structure": {"cell": {"a": 5.968, "c": 11.878}, "sites": [["Cd", "2a", 0, 0, 0], ["Zn", "2c", 0, 0.5, 0.25], ["Sn", "2b", 0, 0, 0.5], ["Sn", "2d", 0, 0.5, 0.75], ["As", "8g", 0.2377, 0.2601, 0.3698]], "relaxed_in": "r²SCAN+rVV10", "starting_structure": "a calculated one from the Open Quantum Materials Database"}, "values": {"gap_slope_with_pressure_meV_per_GPa": 74.1, "gap_slope_with_log_volume_eV": -4.52, "least_direct_gap_slope_with_log_volume_eV": -4.52, "hydrostatic_bulk_modulus_GPa": 60.9}, "ground_state": {"method": "r²SCAN+rVV10", "program": "dft", "energy_above_hull_meV_per_atom": 6, "band_gap_eV": 0.15, "band_gap_with_spin_orbit_eV": 0.05, "magnetic_order": "none"}, "notes_on_the_results": {"notes": ["With 1% less and more volume (steps of 0.01 in ln V), and the shape and atoms relaxed, the pressure changes by +0.62 and −0.60 GPa, which is a bulk modulus of 60.9 GPa. Each 1% of volume changes a by 0.34% and c by 0.32%.", "The r²SCAN+rVV10 gap changes by +44 meV when squeezed and by −47 meV when stretched, so dE/d ln V is −4.52 eV and dE/dP is 74.1 meV per GPa.", "The gap stays direct, so the least direct gap has nearly the same slope.", "Spin–orbit coupling more than halves the gap in r²SCAN+rVV10, so these values, which leave it out, may be far off.", "The remaining notes are on the crystal's structure and ground state.", "In r²SCAN+rVV10, a gap as narrow as this crystal's is often half the real one, or less."]}, "run_times": {"this_property": ["r²SCAN+rVV10 relaxation in a fixed cell, 5 runs (8 atoms, 200 k-points): from 13 s (1 step) to 49 s (3 steps) on 16 vCPUs (AMD EPYC), summing to 2.0 min.", "r²SCAN+rVV10 single point with band energies, 3 runs (8 atoms, 128 k-points, bands at 97 k-points): 12 to 22 s each on 16 vCPUs, summing to 46 s.", "Together these used 44 vCPU-minutes."]}}